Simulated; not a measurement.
{"material": "amorphous La₅₈Zr₄₂ oxide", "nominal_atomic_percent": {"La": 21.4, "O": 63.1, "Zr": 15.5}, "how_its_cells_were_made": "The learned potential PET-MAD-S 1.6 cooled 6 melts of about 102 atoms (starting temperature 4000 to 4500 K) at 87 to 99 K/ps, with its pressure corrected to DFT's, to 45% of their starting temperature, and then to 300 K in a few ps. VASP, in r²SCAN+rVV10 without spin, then relaxed each glass's atoms and volume at 0 K. Springs kept the hot anions from pairing. So fast a quench leaves more disorder than a real glass has, and the composition may really crystallise or unmix.", "cell": "Number 2 of 6. One cell's values scatter about the glass's.", "atoms_in_the_cell": {"La": 22, "O": 65, "Zr": 16}, "structure": {"method": "A learned potential's quench, last relaxed in r²SCAN+rVV10 by our DFT code.", "cubic_cell_side_angstrom": 11.545, "positions_angstrom": {"La": [[8.44, 4.17, 9.98], [5.65, 0.85, 8.71], [3.47, 10.84, 5.88], [9.02, 6.89, 7.05], [5.59, 5.25, 8.41], [11.54, 9.18, 8.6], [9.52, 0.72, 8.96], [11.48, 3.01, 0.05], [9.89, 0.35, 2.88], [7.47, 1.14, 0.34], [8.07, 3.13, 6.4], [11.4, 5.27, 4.54], [3.58, 8.92, 9.24], [3.86, 8.21, 3.09], [6.1, 7.13, 0.6], [3.15, 3.3, 6.15], [4.77, 3.54, 11.36], [5.48, 2.04, 3.4], [9.24, 9.22, 11.52], [0.34, 8.99, 3.68], [1.83, 1.6, 3.0], [8.49, 7.43, 3.54]], "O": [[6.45, 3.08, 1.4], [10.89, 7.25, 2.75], [1.03, 3.78, 3.05], [1.95, 3.1, 8.22], [0.13, 4.63, 9.3], [4.44, 9.18, 0.04], [9.49, 5.22, 3.13], [6.71, 5.71, 2.75], [7.89, 5.1, 7.9], [8.79, 2.17, 2.18], [2.1, 6.26, 4.12], [11.0, 10.15, 1.54], [0.66, 11.36, 4.31], [6.61, 2.87, 9.46], [6.35, 8.5, 2.61], [9.43, 2.06, 10.86], [10.06, 4.45, 6.22], [0.82, 2.39, 5.71], [5.41, 11.5, 2.01], [3.65, 6.4, 1.47], [8.12, 10.82, 1.55], [3.42, 11.31, 9.8], [5.33, 9.74, 4.78], [2.48, 11.44, 1.29], [9.73, 1.03, 5.23], [9.52, 4.49, 0.58], [10.4, 7.43, 5.36], [11.17, 7.53, 11.31], [6.15, 7.56, 8.17], [7.19, 3.59, 4.15], [4.15, 4.29, 3.93], [5.66, 3.99, 6.27], [0.07, 1.21, 1.45], [7.14, 6.73, 5.48], [0.99, 5.57, 1.0], [7.12, 8.51, 10.67], [1.5, 7.53, 7.82], [1.57, 9.37, 10.68], [2.35, 8.88, 4.85], [2.66, 6.86, 10.16], [7.02, 0.42, 4.42], [8.66, 7.24, 1.13], [3.83, 8.54, 6.91], [3.28, 3.15, 1.65], [7.68, 9.22, 6.66], [5.53, 10.15, 8.01], [9.26, 8.55, 8.88], [10.79, 10.68, 10.3], [3.65, 4.45, 9.62], [0.05, 1.42, 7.99], [3.69, 1.26, 7.41], [9.55, 2.93, 8.23], [3.54, 5.68, 7.27], [1.18, 5.1, 6.67], [1.15, 1.24, 10.55], [8.68, 9.9, 4.05], [5.22, 1.16, 11.1], [1.55, 10.96, 7.42], [7.67, 0.79, 7.23], [4.6, 6.94, 5.03], [10.19, 10.69, 6.98], [3.6, 1.32, 4.56], [6.36, 5.31, 10.77], [7.62, 11.08, 9.88], [1.9, 8.58, 1.94]], "Zr": [[5.77, 8.31, 6.23], [2.62, 4.91, 2.49], [1.68, 7.48, 0.27], [6.76, 10.39, 3.09], [8.38, 11.02, 5.86], [4.14, 11.12, 0.28], [2.02, 1.06, 8.7], [8.09, 4.04, 2.32], [0.71, 11.03, 0.21], [10.46, 6.21, 1.14], [7.25, 9.26, 8.86], [5.83, 5.26, 4.58], [2.06, 5.38, 8.77], [11.54, 0.55, 6.07], [2.57, 7.06, 6.08], [11.43, 3.53, 7.54]]}}, "density": {"method": "The volume that VASP's r²SCAN+rVV10 gave after the learned potential's quench.", "known_error": "It was 4% from the measured density (root mean square) in 45 oxide glasses and dense films.", "g_per_cm3": 5.99}, "thermal_conductivity": {"method": "Calculated by the harmonic theory of Allen and Feldman, in r²SCAN+rVV10 without spin, by our plane-wave PAW DFT code. That relaxed the cell's atoms again at its volume, to 0.003 eV/Å, and found its force constants by perturbation theory, at 500 eV and Γ. They were interpolated to 4×4×4 wavevectors, with the long-ranged forces of the Born charges. A mode's diffusivity sums its couplings to the others by the heat flux, and we gave that sum's delta function a Gaussian's standard deviation of 0.9 meV, which is four spacings of the lower half of the modes. The modes have Bose–Einstein statistics, and the structure is frozen at every temperature. Anharmonicity, the long free paths of sound waves, any electrons' heat and a film's interfaces are left out.", "known_error": "It usually reads low, and it failed its check on films. For about 55 bulk oxide glasses at room temperature, it gave a median 0.8 of the measured value, and 0.65 to 1.1 for eight in ten. About a quarter of those were measured as diffusivities, which we multiplied by our own heat capacities. For 19 oxide and nitride films the median was 0.8 too, but that range was 0.5 to 1.6, and it predicted the changes between one laboratory's films no better than assuming none. In–Zn and In–Ga–Zn oxides read 0.45 to 0.75, and no oxide of Hf or Zr could be checked. Other temperatures are nearly unchecked, and the cold values can be much lower still, as Si₃N₄'s was at 100 K.", "at_300_k_w_per_m_k": 0.779, "along_x_y_and_z_at_300_k_w_per_m_k": [0.804, 0.745, 0.786], "by_temperature_w_per_m_k": {"100 K": 0.421, "150 K": 0.569, "200 K": 0.669, "250 K": 0.735, "300 K": 0.779, "400 K": 0.831, "500 K": 0.858, "600 K": 0.874}}, "dielectric_response": {"method": "Perturbation theory in r²SCAN+rVV10 by our DFT code, on a shifted 2×2×2 mesh, with the ions' part from the harmonic modes at Γ. One soft mode can dominate that part in a cell.", "known_error": "These weren't themselves checked against measurements. In 356 oxide cells both constants were a median 2% above those of a method in VASP, whose static constant erred by about 25% against measured oxides. That one was 1.6 to 1.8 times too high for five of nine films with much La or Zr, and only 0.4 to 0.6 of the four highest measured constants, those of Nb₂O₅, SrTa₂O₆, LaLuO₃ and a bismuth borate.", "electronic_dielectric_constant": 4.42, "static_dielectric_constant": 26.9, "mean_born_charges_e": {"La": 4.19, "O": -2.63, "Zr": 4.92}}, "run_times": ["r²SCAN+rVV10 relaxation, perturbation theory with a field and Allen–Feldman sums in our DFT code (103 atoms): 746 s on 16 vCPUs (AMD EPYC)."]}